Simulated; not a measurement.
{"material": "CuPd(110) on LaGaO₃(010) (orthorhombic perovskite structure)", "family": "metal films on oxides and halides", "design": {"metal": "CuPd(110)", "substrate": "LaGaO3(010)"}, "interface": "CuPd(110) on LaGaO₃(010) (orthorhombic perovskite structure)", "metal_structure": "caesium chloride", "model": "A clean film on a clean face, at 0 K. It is strained to a common cell with at least six of its atoms to a layer, and never to a smaller one or a multiple of that, even where the two lattices match, so it usually meets the face at many different sites. The work of adhesion is the work to part them, or twice the metal's surface energy if that is less. The contact angle follows from it by the Young–Dupré equation.", "method": "r²SCAN+rVV10 with PAW, in the DFT code. The learned potential PET-MAD searched for the face's reconstruction and the film's placing, and DFT relaxed the lowest that it found, with the ceramic's lower half held and the film's outer layers rigid. There is no dipole correction. The film was laid on two reconstructions. The first is from a search of the face's smallest cell, and the second is the lowest that fits this cell from further searches, of larger cells too. The work is counted from the more stable interface, which is the second, to the lower of the two bare slabs and of the two free films. The structures, the distances and the work before the sides relax are that interface's. The ceramic's surface energy is that of the lowest reconstruction that PET-MAD found in short searches of the face's smallest cell and of larger ones, by r²SCAN+rVV10, with its own PAW datasets and a smooth cutoff centred on 540 eV. It was relaxed on the slab's top, and the underside's share was taken off, so that the value is for a slab with it on both faces. A longer search might lower it. The metal's surface energy is for the film's own strain, by r²SCAN+rVV10, with its own PAW datasets and a smooth cutoff centred on 450 eV. The crystal was strained in the plane as the film is, and its planes' spacing was relaxed. A slab of eight such planes, with one cell in the plane and so no room to reconstruct, was relaxed, and counted from that crystal. With no strain that method gives 1.95 J/m², against 1.95 at 450 eV in the DFT code. Each material's crystal and the ceramic's surface energy were calculated once beforehand, and aren't among this design's timed runs. The crystals are from the DFT code.", "check_against_measurements": {"summary": "The work of adhesion was compared with published wetting, mostly read at second hand (Harding 1970, Ogino 1973, Li 1992, Gladkikh 2015, and others). Nearly all is of liquid drops, whose works were divided by 0.78, the median ratio of the liquids' measured tensions to the calculated surface energies. On 46 pairs, changes were 0.73 J/m² off, against 0.84 for predicting none, but changes of substrate alone were no better than predicting none, and Fe, Co and Ni on silica came out about 1 J/m² too low. So the least change is supported only for a change of metal. A single contact angle, fitted to all pairs, does better, at 0.60. Pairs that reacted in the laboratory were left out, though some are allowed here, such as Ti on MgO. The angle was not scored, and the height and the barrier are unchecked. Three pairs that were found later, on Y₂O₃ and BaTiO₃, were missed by 0.4 to 0.6 J/m², and leave those figures nearly as they are. Only 16 of the listed crystals were compared, so the rest are unchecked, as are films of Sb, Bi and compounds.", "properties": {"work of adhesion": {"bar": "missed, with an error in a change of 0.73 J/m² where at most 0.45 was allowed, and 73% of signs right where 80% were needed", "least_change_taken_as_resolved": "0.8 J/m²"}}, "failed": {"a work of adhesion's change between two substrates": "an error in a change of 0.68 J/m², against a bar of 0.45 and 0.60 for predicting no change"}}, "warnings": ["This face is polar, so half of its outermost plane was moved to the slab's other side. A real one may be compensated otherwise.", "The film is perfectly ordered, and none of its elements is let gather at a face. Its contact angle is only formal."], "caution": "Some of these results are doubtful; see the notes after them.", "work_of_adhesion_J_per_m2": 1.06, "work_to_part_J_per_m2": 1.06, "work_to_part_before_sides_relax_J_per_m2": 1.5, "work_to_part_by_PET_MAD_J_per_m2": 0.69, "given_back_as_sides_relax_J_per_m2": {"film": 0.15, "ceramic": 0.3}, "contact_angle_degrees": 117, "metal_surface_energy_J_per_m2": 1.92, "ceramic_surface_energy_mean_of_both_faces_J_per_m2": 1.6, "first_layer_above_highest_ceramic_atom_angstrom": 1.79, "first_layer_to_nearest_ceramic_atom": {"Cu–Ga": {"least_angstrom": 2.46, "mean_angstrom": 3.26, "film_atoms": 9, "film_atoms_near_the_least": 4, "near_means_within_angstrom": 0.35}, "Cu–O": {"least_angstrom": 1.98, "mean_angstrom": 2.5, "film_atoms": 9, "film_atoms_near_the_least": 6, "near_means_within_angstrom": 0.35}, "Cu–La": {"least_angstrom": 3.61, "mean_angstrom": 4.06, "film_atoms": 9, "film_atoms_near_the_least": 3, "near_means_within_angstrom": 0.35}, "Pd–Ga": {"least_angstrom": 2.45, "mean_angstrom": 3.22, "film_atoms": 9, "film_atoms_near_the_least": 5, "near_means_within_angstrom": 0.35}, "Pd–O": {"least_angstrom": 2.3, "mean_angstrom": 2.93, "film_atoms": 9, "film_atoms_near_the_least": 1, "near_means_within_angstrom": 0.35}, "Pd–La": {"least_angstrom": 3.72, "mean_angstrom": 4.15, "film_atoms": 9, "film_atoms_near_the_least": 2, "near_means_within_angstrom": 0.35}}, "in_the_top_angstrom_of_a_cell_of_the_bare_face": "8 O and 4 Ga, over the 4 cells that the film spans, for the reconstruction under the film", "area_angstrom2": 120.7, "film_principal_strains": [0.0669, 0.0108], "angle_as_laid_between_film_shortest_in_plane_bond_and_face_shortest_repeat_degrees": 0.0, "k_mesh": [5, 1, 1], "electron_barrier_with_HSE06_edges_eV": 2.54, "ceramic_HSE06_gap_on_its_mesh_eV": 5.54, "barrier_range_over_the_middle_atoms_eV": 0.22, "barrier_definition": "The bulk's HSE06 conduction edge, lined up on the electrostatic potential at the slab's middle atoms, less the slab's r²SCAN+rVV10 Fermi level. The range is the span of those atoms' line-ups. That span is between single sites of a thin, relaxed slab, and isn't the mean's error. In 173 test designs the innermost atoms alone moved the mean by at most about 0.25 eV.", "crystals": ["LaGaO₃ is indexed in Pnma, with a = 5.481 Å, b = 7.755 Å, c = 5.508 Å, as DFT relaxed it. It started from the Crystallography Open Database's entry 1526869, which PET-MAD relaxed first.", "CuPd is indexed in Pm-3m, with a = 2.966 Å, as DFT relaxed it. It started from the Crystallography Open Database's entry 9008813, which PET-MAD relaxed first."], "structure_relaxed_by_PET_MAD": {"cell_angstrom": [[0.0, 5.481, 0.0], [-22.03, 0.0, 0.0], [0.0, 0.0, 34.901]], "elements": ["Ga", "Ga", "Ga", "Ga", "O", "O", "O", "O", "O", "O", "O", "O", "La", "La", "La", "La", "La", "La", "La", "La", "O", "O", "O", "O", "O", "O", "O", "O", "O", "O", "O", "O", "O", "O", "O", "O", "Ga", "Ga", "Ga", "Ga", "Ga", "Ga", "Ga", "Ga", "O", "O", "O", "O", "O", "O", "O", "O", "La", "La", "La", "La", "La", "La", "La", "La", "O", "O", "O", "O", "O", "O", "O", "O", "O", "O", "O", "O", "O", "O", "O", "O", "Ga", "Ga", "Ga", "Ga", "Ga", "Ga", "Ga", "Ga", "O", "O", "O", "O", "O", "O", "O", "O", "La", "La", "La", "La", "La", "La", "La", "La", "O", "O", "O", "O", "O", "O", "O", "O", "O", "O", "O", "O", "O", "O", "O", "O", "Ga", "Ga", "Ga", "Ga", "Ga", "Ga", "Ga", "Ga", "O", "O", "O", "O", "O", "O", "O", "O", "La", "La", "La", "La", "La", "La", "La", "La", "O", "O", "O", "O", "O", "O", "O", "O", "O", "O", "O", "O", "O", "O", "O", "O", "Ga", "Ga", "Ga", "Ga", "Pd", "Pd", "Pd", "Pd", "Pd", "Pd", "Pd", "Pd", "Pd", "Cu", "Cu", "Cu", "Cu", "Cu", "Cu", "Cu", "Cu", "Cu", "Pd", "Pd", "Pd", "Pd", "Pd", "Pd", "Pd", "Pd", "Pd", "Cu", "Cu", "Cu", "Cu", "Cu", "Cu", "Cu", "Cu", "Cu", "Pd", "Pd", "Pd", "Pd", "Pd", "Pd", "Pd", "Pd", "Pd", "Cu", "Cu", "Cu", "Cu", "Cu", "Cu", "Cu", "Cu", "Cu", "Pd", "Pd", "Pd", "Pd", "Pd", "Pd", "Pd", "Pd", "Pd", "Cu", "Cu", "Cu", "Cu", "Cu", "Cu", "Cu", "Cu", "Cu"], "positions_angstrom": [[-3.056, 3.01, 5.793], [-8.564, 3.01, 5.793], [-14.071, 3.01, 5.793], [-19.579, 3.01, 5.793], [-4.305, 1.822, 6.017], [-9.812, 1.822, 6.017], [-15.32, 1.822, 6.017], [-20.827, 1.822, 6.017], [-2.626, 4.64, 5.5], [-8.134, 4.64, 5.5], [-13.642, 4.64, 5.5], [-19.149, 4.64, 5.5], [-2.765, 0.199, 7.557], [-8.273, 0.199, 7.557], [-13.78, 0.199, 7.557], [-19.288, 0.199, 7.557], [-5.513, 2.88, 7.788], [-11.02, 2.88, 7.788], [-16.528, 2.88, 7.788], [-0.005, 2.88, 7.788], [-0.364, 5.332, 7.71], [-5.872, 5.332, 7.71], [-11.379, 5.332, 7.71], [-16.887, 5.332, 7.71], [-2.316, 2.702, 7.572], [-7.824, 2.702, 7.572], [-13.332, 2.702, 7.572], [-18.839, 2.702, 7.572], [-3.9, 4.293, 9.303], [-9.407, 4.293, 9.303], [-14.915, 4.293, 9.303], [-20.422, 4.293, 9.303], [-4.266, 1.566, 9.35], [-9.774, 1.566, 9.35], [-15.282, 1.566, 9.35], [-20.789, 1.566, 9.35], [-2.745, 2.762, 9.644], [-8.252, 2.762, 9.644], [-13.76, 2.762, 9.644], [-19.268, 2.762, 9.644], [-22.025, 0.006, 9.578], [-5.502, 0.006, 9.578], [-11.01, 0.006, 9.578], [-16.518, 0.006, 9.578], [-1.515, 1.257, 9.857], [-7.022, 1.257, 9.857], [-12.53, 1.257, 9.857], [-18.037, 1.257, 9.857], [-1.212, 3.942, 9.954], [-6.719, 3.942, 9.954], [-12.227, 3.942, 9.954], [-17.734, 3.942, 9.954], [-2.72, 5.378, 11.526], [-8.227, 5.378, 11.526], [-13.735, 5.378, 11.526], [-19.242, 5.378, 11.526], [-0.019, 2.624, 11.596], [-5.526, 2.624, 11.596], [-11.034, 2.624, 11.596], [-16.541, 2.624, 11.596], [-5.131, 0.049, 11.536], [-10.639, 0.049, 11.536], [-16.146, 0.049, 11.536], [-21.654, 0.049, 11.536], [-3.13, 2.786, 11.57], [-8.638, 2.786, 11.57], [-14.145, 2.786, 11.57], [-19.653, 2.786, 11.57], [-1.256, 3.988, 13.217], [-6.764, 3.988, 13.217], [-12.271, 3.988, 13.217], [-17.779, 3.988, 13.217], [-1.498, 1.247, 13.217], [-7.005, 1.247, 13.217], [-12.513, 1.247, 13.217], [-18.02, 1.247, 13.217], [0.0, 0.0, 13.499], [-5.508, 0.0, 13.499], [-11.015, 0.0, 13.499], [-16.523, 0.0, 13.499], [-2.754, 2.74, 13.499], [-8.261, 2.74, 13.499], [-13.769, 2.74, 13.499], [-19.276, 2.74, 13.499], [-4.244, 1.492, 13.778], [-9.739, 1.47, 13.785], [-15.24, 1.465, 13.781], [-20.747, 1.48, 13.775], [-4.024, 4.233, 13.775], [-9.55, 4.215, 13.766], [-15.06, 4.206, 13.772], [-20.564, 4.217, 13.775], [-2.766, 0.052, 15.431], [-8.292, -0.013, 15.448], [-13.764, -0.011, 15.407], [-19.313, 0.004, 15.437], [-5.516, 2.776, 15.421], [-10.988, 2.726, 15.462], [-16.526, 2.74, 15.417], [-22.006, 2.75, 15.45], [-0.333, 0.101, 15.446], [-5.854, 0.046, 15.449], [-11.35, 0.028, 15.474], [-16.907, 0.044, 15.448], [-2.403, 2.761, 15.45], [-7.932, 2.81, 15.448], [-13.402, 2.783, 15.453], [-18.948, 2.794, 15.467], [-4.367, 4.015, 17.142], [-9.822, 3.913, 17.162], [-15.38, 3.968, 17.099], [-20.847, 3.974, 17.17], [-3.882, 1.286, 17.244], [-9.447, 1.193, 17.164], [-14.924, 1.208, 17.091], [-20.473, 1.214, 17.16], [-2.732, 2.901, 17.388], [-8.262, 2.761, 17.428], [-13.802, 2.81, 17.389], [-19.317, 2.793, 17.425], [-22.041, 0.07, 17.415], [-5.521, 0.119, 17.382], [-10.974, 0.01, 17.443], [-16.508, 0.088, 17.38], [-1.123, 1.735, 17.726], [-6.635, 1.693, 17.538], [-12.17, 1.614, 17.721], [-17.698, 1.63, 17.64], [-1.628, 4.497, 17.515], [-7.148, 4.42, 17.699], [-12.588, 4.326, 17.658], [-18.137, 4.395, 17.711], [-2.677, 0.31, 19.314], [-8.268, 0.1, 19.481], [-13.615, 0.244, 19.277], [-19.419, 0.183, 19.357], [-22.006, 2.924, 19.454], [-5.56, 3.012, 19.259], [-10.882, 2.847, 19.394], [-16.729, 3.029, 19.301], [-5.249, 0.143, 19.314], [-10.614, 5.318, 19.383], [-16.074, 0.03, 19.312], [-21.77, 5.357, 19.375], [-2.975, 3.135, 19.324], [-8.52, 2.549, 19.379], [-14.326, 2.762, 19.276], [-19.621, 2.628, 19.384], [-1.456, 1.789, 21.06], [-6.694, 4.326, 21.085], [-12.454, 1.864, 20.888], [-17.944, 4.769, 21.049], [-3.572, 4.754, 21.358], [-4.529, 1.899, 21.117], [-14.485, 4.586, 21.321], [-15.876, 1.909, 21.345], [-2.923, 2.952, 21.261], [-5.298, 0.138, 21.266], [-14.084, 2.718, 21.2], [-16.234, 0.048, 21.24], [-21.076, 6.098, 23.177], [-40.797, 7.708, 23.114], [-23.444, 4.271, 23.165], [-28.578, 6.33, 23.28], [-26.184, 7.941, 23.365], [-31.086, 4.613, 23.125], [-35.764, 6.742, 23.266], [-33.45, 8.33, 23.098], [-38.34, 4.44, 23.458], [-23.49, 7.02, 23.048], [-21.051, 8.834, 23.174], [-25.892, 5.182, 23.317], [-31.05, 7.326, 23.158], [-28.747, 9.049, 22.938], [-33.456, 5.593, 23.187], [-38.316, 7.2, 23.309], [-35.789, 9.631, 23.202], [-40.819, 4.878, 22.856], [-22.416, 8.042, 25.212], [-19.877, 4.453, 25.18], [-24.742, 6.283, 25.245], [-29.662, 8.095, 25.194], [-27.329, 4.33, 25.21], [-32.128, 6.264, 25.251], [-37.013, 8.239, 25.259], [-34.565, 4.486, 25.288], [-39.577, 6.141, 25.217], [-22.341, 5.311, 25.241], [-19.968, 7.194, 25.249], [-24.832, 9.037, 25.226], [-29.74, 5.279, 25.249], [-27.25, 6.997, 25.354], [-32.135, 8.975, 25.189], [-37.002, 5.553, 25.237], [-34.522, 7.258, 25.295], [-39.606, 8.769, 25.224], [-21.151, 6.268, 27.304], [-40.734, 8.095, 27.304], [-23.599, 4.441, 27.304], [-28.495, 6.268, 27.304], [-26.047, 8.095, 27.304], [-30.943, 4.441, 27.304], [-35.838, 6.268, 27.304], [-33.39, 8.095, 27.304], [-38.286, 4.441, 27.304], [-23.599, 7.182, 27.304], [-21.151, 9.008, 27.304], [-26.047, 5.354, 27.304], [-30.942, 7.182, 27.304], [-28.495, 9.008, 27.304], [-33.39, 5.354, 27.304], [-38.286, 7.182, 27.304], [-35.838, 9.008, 27.304], [-40.734, 5.354, 27.304], [-22.375, 8.095, 29.401], [-19.928, 4.441, 29.401], [-24.823, 6.268, 29.401], [-29.719, 8.095, 29.401], [-27.271, 4.441, 29.401], [-32.166, 6.268, 29.401], [-37.062, 8.095, 29.401], [-34.614, 4.441, 29.401], [-39.51, 6.268, 29.401], [-22.375, 5.354, 29.401], [-19.928, 7.182, 29.401], [-24.823, 9.008, 29.401], [-29.719, 5.354, 29.401], [-27.271, 7.182, 29.401], [-32.166, 9.008, 29.401], [-37.062, 5.354, 29.401], [-34.614, 7.182, 29.401], [-39.51, 9.008, 29.401]]}, "structure_relaxed_by_DFT": {"cell_angstrom": [[0.0, 5.481, 0.0], [-22.03, 0.0, 0.0], [0.0, 0.0, 34.901]], "elements": ["Ga", "Ga", "Ga", "Ga", "O", "O", "O", "O", "O", "O", "O", "O", "La", "La", "La", "La", "La", "La", "La", "La", "O", "O", "O", "O", "O", "O", "O", "O", "O", "O", "O", "O", "O", "O", "O", "O", "Ga", "Ga", "Ga", "Ga", "Ga", "Ga", "Ga", "Ga", "O", "O", "O", "O", "O", "O", "O", "O", "La", "La", "La", "La", "La", "La", "La", "La", "O", "O", "O", "O", "O", "O", "O", "O", "O", "O", "O", "O", "O", "O", "O", "O", "Ga", "Ga", "Ga", "Ga", "Ga", "Ga", "Ga", "Ga", "O", "O", "O", "O", "O", "O", "O", "O", "La", "La", "La", "La", "La", "La", "La", "La", "O", "O", "O", "O", "O", "O", "O", "O", "O", "O", "O", "O", "O", "O", "O", "O", "Ga", "Ga", "Ga", "Ga", "Ga", "Ga", "Ga", "Ga", "O", "O", "O", "O", "O", "O", "O", "O", "La", "La", "La", "La", "La", "La", "La", "La", "O", "O", "O", "O", "O", "O", "O", "O", "O", "O", "O", "O", "O", "O", "O", "O", "Ga", "Ga", "Ga", "Ga", "Pd", "Pd", "Pd", "Pd", "Pd", "Pd", "Pd", "Pd", "Pd", "Cu", "Cu", "Cu", "Cu", "Cu", "Cu", "Cu", "Cu", "Cu", "Pd", "Pd", "Pd", "Pd", "Pd", "Pd", "Pd", "Pd", "Pd", "Cu", "Cu", "Cu", "Cu", "Cu", "Cu", "Cu", "Cu", "Cu", "Pd", "Pd", "Pd", "Pd", "Pd", "Pd", "Pd", "Pd", "Pd", "Cu", "Cu", "Cu", "Cu", "Cu", "Cu", "Cu", "Cu", "Cu", "Pd", "Pd", "Pd", "Pd", "Pd", "Pd", "Pd", "Pd", "Pd", "Cu", "Cu", "Cu", "Cu", "Cu", "Cu", "Cu", "Cu", "Cu"], "positions_angstrom": [[-3.056, 3.01, 5.793], [-8.564, 3.01, 5.793], [-14.071, 3.01, 5.793], [-19.579, 3.01, 5.793], [-4.305, 1.822, 6.017], [-9.812, 1.822, 6.017], [-15.32, 1.822, 6.017], [-20.827, 1.822, 6.017], [-2.626, 4.64, 5.5], [-8.134, 4.64, 5.5], [-13.642, 4.64, 5.5], [-19.149, 4.64, 5.5], [-2.765, 0.199, 7.557], [-8.273, 0.199, 7.557], [-13.78, 0.199, 7.557], [-19.288, 0.199, 7.557], [-5.513, 2.88, 7.788], [-11.02, 2.88, 7.788], [-16.528, 2.88, 7.788], [-0.005, 2.88, 7.788], [-0.364, 5.332, 7.71], [-5.872, 5.332, 7.71], [-11.379, 5.332, 7.71], [-16.887, 5.332, 7.71], [-2.316, 2.702, 7.572], [-7.824, 2.702, 7.572], [-13.332, 2.702, 7.572], [-18.839, 2.702, 7.572], [-3.9, 4.293, 9.303], [-9.407, 4.293, 9.303], [-14.915, 4.293, 9.303], [-20.422, 4.293, 9.303], [-4.266, 1.566, 9.35], [-9.774, 1.566, 9.35], [-15.282, 1.566, 9.35], [-20.789, 1.566, 9.35], [-2.745, 2.762, 9.644], [-8.252, 2.762, 9.644], [-13.76, 2.762, 9.644], [-19.268, 2.762, 9.644], [-22.025, 0.006, 9.578], [-5.502, 0.006, 9.578], [-11.01, 0.006, 9.578], [-16.518, 0.006, 9.578], [-1.515, 1.257, 9.857], [-7.022, 1.257, 9.857], [-12.53, 1.257, 9.857], [-18.037, 1.257, 9.857], [-1.212, 3.942, 9.954], [-6.719, 3.942, 9.954], [-12.227, 3.942, 9.954], [-17.734, 3.942, 9.954], [-2.72, 5.378, 11.526], [-8.227, 5.378, 11.526], [-13.735, 5.378, 11.526], [-19.242, 5.378, 11.526], [-0.019, 2.624, 11.596], [-5.526, 2.624, 11.596], [-11.034, 2.624, 11.596], [-16.541, 2.624, 11.596], [-5.131, 0.049, 11.536], [-10.639, 0.049, 11.536], [-16.146, 0.049, 11.536], [-21.654, 0.049, 11.536], [-3.13, 2.786, 11.57], [-8.638, 2.786, 11.57], [-14.145, 2.786, 11.57], [-19.653, 2.786, 11.57], [-1.256, 3.988, 13.217], [-6.764, 3.988, 13.217], [-12.271, 3.988, 13.217], [-17.779, 3.988, 13.217], [-1.498, 1.247, 13.217], [-7.005, 1.247, 13.217], [-12.513, 1.247, 13.217], [-18.02, 1.247, 13.217], [0.0, 0.0, 13.499], [-5.508, 0.0, 13.499], [-11.015, 0.0, 13.499], [-16.523, 0.0, 13.499], [-2.754, 2.74, 13.499], [-8.261, 2.74, 13.499], [-13.769, 2.74, 13.499], [-19.276, 2.74, 13.499], [-4.25, 1.5, 13.767], [-9.744, 1.477, 13.774], [-15.247, 1.472, 13.77], [-20.753, 1.488, 13.766], [-4.019, 4.241, 13.769], [-9.542, 4.221, 13.76], [-15.053, 4.213, 13.764], [-20.558, 4.224, 13.767], [-2.764, 0.056, 15.424], [-8.285, -0.012, 15.441], [-13.759, -0.008, 15.398], [-19.309, 0.005, 15.426], [-5.513, 2.776, 15.416], [-10.99, 2.723, 15.453], [-16.526, 2.743, 15.409], [-22.013, 2.752, 15.443], [-0.338, 0.104, 15.433], [-5.856, 0.054, 15.444], [-11.353, 0.03, 15.457], [-16.911, 0.047, 15.437], [-2.402, 2.76, 15.44], [-7.921, 2.803, 15.439], [-13.398, 2.776, 15.439], [-18.937, 2.794, 15.452], [-4.365, 4.02, 17.125], [-9.81, 3.918, 17.134], [-15.373, 3.973, 17.076], [-20.834, 3.982, 17.136], [-3.883, 1.297, 17.231], [-9.452, 1.197, 17.14], [-14.924, 1.213, 17.075], [-20.481, 1.228, 17.133], [-2.728, 2.908, 17.376], [-8.259, 2.759, 17.414], [-13.794, 2.809, 17.366], [-19.309, 2.793, 17.402], [-22.038, 0.068, 17.394], [-5.52, 0.123, 17.373], [-10.97, 0.003, 17.418], [-16.509, 0.09, 17.36], [-1.123, 1.738, 17.705], [-6.632, 1.701, 17.534], [-12.167, 1.61, 17.691], [-17.688, 1.645, 17.618], [-1.629, 4.507, 17.481], [-7.145, 4.42, 17.688], [-12.583, 4.332, 17.619], [-18.134, 4.402, 17.686], [-2.674, 0.305, 19.298], [-8.286, 0.075, 19.461], [-13.623, 0.22, 19.24], [-19.42, 0.162, 19.334], [-21.986, 2.9, 19.43], [-5.542, 3.007, 19.247], [-10.887, 2.812, 19.376], [-16.704, 3.024, 19.273], [-5.242, 0.146, 19.293], [-10.62, 5.314, 19.36], [-16.075, 0.024, 19.282], [-21.765, 5.353, 19.345], [-2.963, 3.171, 19.306], [-8.538, 2.547, 19.365], [-14.299, 2.786, 19.246], [-19.614, 2.634, 19.358], [-1.459, 1.75, 20.979], [-6.683, 4.315, 21.034], [-12.461, 1.797, 20.822], [-17.957, 4.81, 21.014], [-3.592, 4.74, 21.337], [-4.491, 1.88, 21.08], [-14.5, 4.569, 21.283], [-15.846, 1.903, 21.293], [-2.891, 2.953, 21.244], [-5.303, 0.14, 21.238], [-14.054, 2.707, 21.172], [-16.233, 0.052, 21.214], [-21.072, 6.119, 23.132], [-40.806, 7.792, 23.116], [-23.453, 4.302, 23.124], [-28.588, 6.333, 23.229], [-26.198, 7.924, 23.292], [-31.093, 4.62, 23.112], [-35.776, 6.723, 23.222], [-33.441, 8.326, 23.063], [-38.344, 4.45, 23.407], [-23.446, 7.082, 22.972], [-21.068, 8.886, 23.128], [-25.892, 5.168, 23.262], [-31.034, 7.338, 23.104], [-28.789, 9.036, 22.87], [-33.456, 5.595, 23.116], [-38.329, 7.22, 23.249], [-35.793, 9.628, 23.146], [-40.811, 4.925, 22.816], [-22.403, 8.035, 25.138], [-19.849, 4.429, 25.112], [-24.716, 6.265, 25.16], [-29.661, 8.107, 25.126], [-27.325, 4.334, 25.13], [-32.131, 6.273, 25.173], [-37.0, 8.227, 25.183], [-34.556, 4.488, 25.212], [-39.571, 6.163, 25.152], [-22.306, 5.274, 25.179], [-19.963, 7.173, 25.195], [-24.833, 9.0, 25.153], [-29.734, 5.304, 25.188], [-27.22, 6.991, 25.286], [-32.139, 8.973, 25.138], [-37.008, 5.532, 25.176], [-34.522, 7.251, 25.224], [-39.553, 8.78, 25.187], [-21.155, 6.281, 27.209], [-40.738, 8.108, 27.209], [-23.603, 4.454, 27.209], [-28.499, 6.281, 27.209], [-26.051, 8.108, 27.209], [-30.946, 4.454, 27.209], [-35.842, 6.281, 27.209], [-33.394, 8.108, 27.209], [-38.29, 4.454, 27.209], [-23.603, 7.194, 27.209], [-21.155, 9.021, 27.209], [-26.051, 5.367, 27.209], [-30.946, 7.194, 27.209], [-28.499, 9.021, 27.209], [-33.394, 5.367, 27.209], [-38.29, 7.194, 27.209], [-35.842, 9.021, 27.209], [-40.738, 5.367, 27.209], [-22.379, 8.108, 29.306], [-19.931, 4.454, 29.306], [-24.827, 6.281, 29.306], [-29.723, 8.108, 29.306], [-27.275, 4.454, 29.306], [-32.17, 6.281, 29.306], [-37.066, 8.108, 29.306], [-34.618, 4.454, 29.306], [-39.514, 6.281, 29.306], [-22.379, 5.367, 29.306], [-19.931, 7.194, 29.306], [-24.827, 9.021, 29.306], [-29.723, 5.367, 29.306], [-27.275, 7.194, 29.306], [-32.17, 9.021, 29.306], [-37.066, 5.367, 29.306], [-34.618, 7.194, 29.306], [-39.514, 9.021, 29.306]]}, "notes_on_the_results": {"warnings": ["The interface on the other reconstruction lies within 0.1 J/m² of this one, which is too near to tell which would form. It has a height of 1.62 Å. It has a barrier of 3.11 eV.", "The face's reconstructions come from short searches, so the film or the bare face may prefer yet another.", "To fit the cell, the film's area is enlarged by over 5%. The metal's surface energy is that strained film's. The comparison with measurements used unstrained ones, so it doesn't test this one.", "The work to part, the contact angle and any cap on the work of adhesion are the strained film's too. A thick film or a drop would shed the strain, and its values would need a less strained cell."]}, "run_times": ["search of a film's placings with PET-MAD (232 atoms): 423 s on 16 vCPUs (AMD EPYC).", "r²SCAN+rVV10 relaxation of a slab, 6 runs (72 to 232 atoms): 79 to 2,112 s each on 16 vCPUs (AMD EPYC).", "r²SCAN+rVV10 single point of a bare slab, 2 runs (160 atoms): 73 to 106 s each on 16 vCPUs (AMD EPYC, Intel Xeon).", "r²SCAN+rVV10 single point of a bare film in the DFT code, 2 runs (72 atoms): 55 to 105 s each on 16 vCPUs (AMD EPYC, Intel Xeon).", "r²SCAN+rVV10 single point of a joined cell, 2 runs (232 atoms): 145 to 253 s each on 32 vCPUs (AMD EPYC).", "r²SCAN+rVV10 single point of a crystal (20 atoms): 16 s on 16 vCPUs (Intel Xeon).", "HSE06 single point of a crystal (20 atoms): 33 s on 16 vCPUs (AMD EPYC).", "search of a film's placings with PET-MAD (232 atoms): 212 s on 16 vCPUs (AMD EPYC).", "r²SCAN+rVV10 relaxation of a joined cell (232 atoms): 647 s on 32 vCPUs (AMD EPYC).", "r²SCAN+rVV10 relaxation of a bare slab, 2 runs (160 atoms): 353 to 717 s each on 16 vCPUs (AMD EPYC, Intel Xeon).", "r²SCAN+rVV10 relaxation of a bare film in the DFT code, 2 runs (72 atoms): 203 to 439 s each on 16 vCPUs (AMD EPYC).", "r²SCAN+rVV10 relaxation of a metal's crystal and slab, 2 runs (16 atoms): 44 to 45 s each on 16 vCPUs (AMD EPYC)."]}